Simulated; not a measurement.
{"formula": "Y4Cu2S", "space_group": "C2/m", "property": "magnetic ground state among collinear orders", "method": {"name": "r²SCAN", "program": "dft", "known_error": "On metals with no moment on V to Ni or in an f shell in our tests, it told rightly whether a magnet has a net moment or is an antiferromagnet in 4 of 7, gave moments to 7 of 18 that have no magnetic order, and made weak magnets' moments several times too large. Its competing phases and elements may have used any of our builds. Put on one zero, their energies agreed within 0.13 meV per atom in nine of ten, but about one magnetic run in fifty ended in another state."}, "notes": ["The moments are spins alone, and a site's is that within a sphere whose radius is about 0.4 of its atom's shortest bond.", "A label such as Y1 counts that element's sites, in the structure's order."], "caution": "Some of these results are doubtful; see the notes after them.", "structure": {"cell": {"a": 12.991, "b": 3.818, "c": 8.271, "beta": 125.98}, "sites": [["Y", "4i", 0.0936, 0, 0.3971], ["Y", "4i", 0.3294, 0, 0.9229], ["Cu", "4i", 0.3878, 0, 0.3271], ["S", "2a", 0, 0, 0]], "relaxed_in": "r²SCAN", "starting_structure": "a calculated one from the Alexandria database"}, "values": {"magnetic_order": "antiferromagnetic", "kind_of_order_is_decided_in_this_method": true, "net_moment_μB_per_formula_unit": 0.0, "site_moments_μB": {"Y1": [0.08, -0.08], "Y2": [0.06, -0.06]}, "list_of_orders": [{"order": "the ground state's order", "energy_meV_per_magnetic_atom": -4.0}, {"order": "parallel spins", "energy_meV_per_magnetic_atom": 0}, {"order": "no moments", "energy_meV_per_magnetic_atom": 6.5}]}, "ground_state": {"method": "r²SCAN", "program": "dft", "energy_above_hull_meV_per_atom": 39}, "notes_on_the_results": {"notes": ["By their coarse meshes of k-points, the list's energies can be several meV off.", "Spins are opposed in all of the Y2–Y2 pairs at 3.55 Å and in none of the Y1–Y2 pairs at 3.56 Å. The pairs that S bridges at over 140° are Y–S–Y at 5.41 Å (180°) and 5.50 Å (180°), all opposed. Only some starts reach its moments, and DFT often gives such a metal moments that the real one lacks, so this one's may not be real.", "This is the lowest state found from seven collinear starts. The list's distances and energies, per Y, are from rougher runs with fewer k-points, on the structure relaxed from parallel spins. With the two compared states relaxed and with the full k-points, this state lies 4.4 meV per Y below parallel spins. Most of the moment lies outside the spheres of the atoms that count as magnetic, so these energies aren't couplings between those atoms' spins."]}}